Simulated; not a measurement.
{"formula": "Sr3Au4Si2", "space_group": "C2/m", "property": "Bader charges", "method": {"name": "r²SCAN, with Bader's analysis of the density", "program": "our DFT code", "known_error": "In our tests on over 100 crystals, our DFT code's and VASP's mean charges of an element differed by 0.01 e in the median, and by about 0.3 e at most, in perchlorates, where our DFT code's match a calculation with all the electrons."}, "notes": ["Sites are numbered by element in the order of the structure's list, and are given only where an element's atoms differ by 0.05 e or more.", "A Bader charge is not an oxidation state: in a salt it's usually smaller, and in an alloy it also counts how the atoms share the space.", "Our own script averages the atoms' charges, and gives any maximum of the density on a bond between two like atoms of a non-metal or metalloid to those atoms.", "Electrons between the atoms, as in an electride, count as an atom's unless the density has a maximum there.", "The values leave out spin–orbit coupling."], "structure": {"cell": {"a": 11.673, "b": 4.426, "c": 8.869, "beta": 101.07}, "sites": [["Sr", "2a", 0, 0, 0], ["Sr", "4i", 0.3327, 0, 0.3338], ["Au", "4i", 0.0592, 0, 0.3762], ["Au", "4i", 0.288, 0, 0.9249], ["Si", "4i", 0.3972, 0, 0.7146]], "relaxed_in": "r²SCAN", "starting_structure": "a calculated one from the Alexandria database"}, "values": {"mean_charges_e": {"Sr": 1.46, "Au": -1.1, "Si": 0.01}, "charges_of_unlike_sites_e": {"Au1": -1.2, "Au2": -0.99}, "mean_basin_volumes_Å3": {"Sr": 19.2, "Au": 30.6, "Si": 22.5}}, "ground_state": {"method": "r²SCAN", "program": "our DFT code", "energy_above_hull_meV_per_atom": 17, "magnetic_order": "none"}, "run_times": {"this_property": ["Our DFT code, r²SCAN single point with Bader charges (9 atoms, 450 k-points): 13 s on 16 vCPUs (AMD EPYC)."]}}